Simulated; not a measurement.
{"material": "amorphous SiO₂/largely crystalline HfO₂ with an oxide layer of 75% Dy and 25% Sc", "family": "dipole layers between amorphous silica and largely crystalline hafnia", "design": {"dopant": "Sc", "codopant": "Dy", "share": 75}, "added_cations_1e14_per_cm2": {"Dy": 5.44, "Sc": 1.81}, "method": "Learned potentials made this structure. NEP89 quenched the two films, and PET-MAD relaxed them, and then, with every mass set to 25 u, melted the middle of the stack at 5000 K, held it at 3200 K for 4.5 ps, cooled it to 1400 K in 9 ps and then to 100 K, and relaxed it. r²SCAN in our DFT code at 500 eV (PAW, Γ point, dipole correction) then relaxed it for up to 12 steps, towards 0.12 eV/Å. Atoms tagged 0 stayed where the potentials put them, and those tagged 2 moved as one body. The undoped stacks' and crystalline oxides' values were calculated beforehand in our DFT code, with the same PAW files. A threshold shift is the vacuum step of a blank, which is the same stack with a layer of HfO₂, less this stack's. The learned potential is poor for open 4f shells, so it melted Y in place of Dy, and only the DFT relaxation tells the two apart. There Dy is trivalent, with its 4f electrons held in the core, so their levels are left out of the gap.", "check_against_measurements": "This method missed its check: for six elements, differences between mean shifts were 0.32 V off, where 0.25 was allowed and predicting no change gives 0.44. That supports a large change's direction, and not its size. The other quantities are unchecked. Measured with Dy alone, in other stacks: about −0.25 V from a 1 nm cap, of which an unknown share reached the interface (Van Elshocht et al., Journal of Vacuum Science and Technology B 27, 209, 2009). Measured with Sc alone, in other stacks: −0.05 V for a whole film of its oxide, with fixed charge taken out (Adachi et al., ECS Transactions 11(4), 157, 2007).", "limits": "There is no silicon channel, gate metal or fixed charge, and the layer was put at the interface by hand. The potentials have no explicit long-range electrostatics. PET-MAD's energies favour large dipoles more than r²SCAN's do, so it probably exaggerates differences between layers. The slab's free faces can set its gap. The melt's height is fixed by an assumed volume for each oxide, which the added thickness mostly repeats.", "note": "This is one small glass. Its step scatters from glass to glass by 0.6 to 1.2 V, depending on the layer, so only the mean of many is a prediction. A state's shares are as our DFT code divides it among the atoms, and another division would give other shares.", "caution": "Some of these results are doubtful; see the notes after them.", "zero_of_the_shifts": "The blank only adds HfO₂ to HfO₂, which should shift nothing, yet its vacuum step lies 0.26 ± 0.05 V from that of the stack with no layer, for an unknown cause. So the zero of these shifts is unsure by about that much, and those from the blank were mostly more negative than the measured ones.", "threshold_shift_of_all_cells_V": {"mean": -0.432, "standard_error": 0.078, "cells": 127, "mean_from_the_stack_with_no_layer": -0.169}, "r2SCAN": {"vacuum_step_hafnia_less_silica_eV": -1.39, "slab_gap_eV": 3.956, "highest_filled_state_shares": {"O": 0.95, "Si": 0.03, "Hf": 0.0, "Dy": 0.02, "Sc": 0.0}, "lowest_empty_state_shares": {"O": 0.36, "Si": 0.01, "Hf": 0.12, "Dy": 0.09, "Sc": 0.42}, "threshold_shift_V": -0.024, "largest_force_left_eV_per_angstrom": 0.083, "dopants": {"Dy": {"effective_coordination_number": 4.86, "oxygen_bond_angstrom": 2.237, "share_of_its_oxygens_on_Si": 0.82, "share_of_its_oxygens_on_Hf": 0.27}, "Sc": {"effective_coordination_number": 5.05, "oxygen_bond_angstrom": 2.093, "share_of_its_oxygens_on_Si": 0.1, "share_of_its_oxygens_on_Hf": 0.9}}, "Si_O_Si_bridges": 35, "oxygens_on_one_Si": 26, "O_O_bonds": 0}, "structure_from_the_learned_potentials": {"cell_angstrom": [10.5, 10.5, 29.0], "elements": "O O O O O Si Si O Si Si Si O Si Si O O O Si O Si Si O O Si Si Si O O O O O Si O O O O O O O O Si O O O Si O O O O O O O O Si O O O Si Si O Si Si Si O Si O Si O O O O O Hf O O O Hf O Hf O O O O O O O Hf O O O Hf Hf O O O O Hf O O O O O O Hf Hf O Hf O Hf O O Hf O O Hf Hf O O Hf O Hf O Hf O Hf O Hf O O Hf O Hf O O Hf O O O O O O O Hf Hf O O Dy O Dy O O Dy Sc O Dy O O O Dy Sc O Dy O O", "tags": "10101100000011110010110100110001001100111010000101011100101101001011011021122222121211221221222121211111111222211122211221121112221212122121121111111111111111111111", "positions_angstrom": [[2.367, 5.78, 10.028], [6.463, 9.793, 5.381], [5.47, 6.021, 15.485], [7.145, 3.904, 5.762], [4.899, 5.508, 12.28], [9.275, 0.826, 9.135], [5.062, 9.721, 6.219], [4.737, 3.018, 6.305], [2.286, 0.317, 6.298], [1.471, 7.931, 7.567], [6.609, 5.971, 8.654], [3.157, 4.156, 8.035], [4.224, 0.882, 12.852], [2.188, 4.371, 9.306], [1.315, 8.022, 9.164], [9.919, 3.02, 13.647], [5.326, 6.929, 8.279], [5.747, 4.28, 6.496], [4.611, 9.827, 12.816], [3.699, 2.698, 7.495], [2.039, 7.316, 10.436], [3.625, 4.002, 18.014], [3.79, 0.089, 5.662], [1.666, 4.56, 15.592], [8.681, 3.822, 6.33], [6.807, 9.943, 8.648], [8.764, 8.533, 11.878], [6.708, 0.81, 15.512], [4.597, 8.189, 6.109], [6.177, 4.528, 8.047], [0.676, 4.201, 8.674], [6.123, 4.874, 11.45], [8.748, 3.639, 7.949], [8.982, 10.395, 5.442], [3.334, 8.129, 10.967], [6.629, 5.99, 10.289], [1.889, 9.407, 7.01], [8.011, 6.479, 7.933], [9.652, 2.259, 9.899], [7.65, 0.824, 8.994], [4.319, 2.566, 10.25], [4.516, 2.015, 8.714], [1.083, 3.085, 16.044], [9.978, 0.842, 7.658], [9.97, 1.032, 6.042], [5.452, 10.163, 7.758], [8.366, 7.775, 5.619], [5.579, 3.544, 10.671], [2.732, 6.909, 7.315], [7.444, 4.682, 12.327], [0.962, 0.732, 5.434], [5.079, 1.926, 13.765], [1.13, 0.172, 16.055], [6.079, 2.227, 15.017], [9.45, 2.54, 5.683], [2.49, 1.681, 7.172], [8.044, 6.5, 15.723], [7.912, 9.303, 5.96], [9.405, 10.007, 11.792], [6.448, 9.141, 9.978], [9.066, 6.73, 6.674], [6.664, 7.178, 15.144], [4.341, 6.862, 6.97], [4.889, 5.607, 6.065], [2.117, 9.385, 16.101], [9.337, 5.275, 5.992], [9.725, 3.772, 9.234], [6.346, 8.45, 16.212], [0.046, 7.358, 7.004], [2.821, 3.268, 10.348], [9.346, 4.658, 10.502], [7.828, 9.237, 7.594], [9.372, 9.349, 22.079], [3.443, 7.38, 13.663], [6.656, 10.065, 18.209], [10.485, 0.599, 21.8], [6.704, 7.598, 23.17], [5.552, 2.348, 23.609], [4.113, 2.347, 22.09], [2.744, 9.34, 23.552], [4.076, 9.32, 19.779], [0.3, 5.849, 23.615], [0.785, 3.896, 18.736], [5.553, 5.852, 23.609], [9.08, 0.511, 17.656], [9.033, 9.168, 15.176], [6.705, 4.099, 23.175], [2.743, 5.843, 23.563], [2.078, 8.832, 17.666], [10.486, 4.097, 21.803], [9.37, 2.349, 22.082], [2.787, 7.707, 19.494], [2.707, 0.597, 21.604], [5.233, 4.097, 21.794], [2.744, 2.339, 23.568], [3.71, 9.541, 15.87], [9.371, 5.849, 22.078], [3.614, 2.419, 19.941], [0.301, 2.346, 23.619], [8.972, 4.032, 17.56], [6.604, 2.21, 19.313], [9.215, 9.566, 19.888], [10.03, 7.724, 17.506], [7.86, 3.989, 19.337], [10.038, 7.496, 15.334], [2.672, 0.84, 13.337], [4.94, 2.47, 18.235], [5.234, 7.595, 21.784], [4.116, 5.845, 22.089], [2.71, 7.585, 21.604], [7.992, 2.352, 23.547], [4.732, 5.564, 17.345], [4.327, 7.402, 17.964], [3.808, 5.863, 19.982], [1.453, 7.594, 23.189], [1.451, 4.094, 23.195], [7.96, 4.099, 21.59], [4.334, 1.374, 11.306], [3.872, 5.65, 14.022], [7.96, 0.603, 21.59], [6.701, 0.599, 23.173], [1.441, 6.213, 19.148], [10.262, 5.735, 18.201], [7.992, 9.349, 23.54], [2.508, 4.323, 19.609], [9.114, 2.316, 19.786], [0.179, 9.568, 18.48], [2.708, 4.086, 21.611], [0.302, 9.346, 23.616], [4.117, 9.345, 22.081], [5.29, 2.87, 16.29], [1.453, 0.595, 23.191], [1.388, 8.338, 15.052], [10.488, 7.599, 21.795], [7.944, 0.599, 19.47], [5.553, 9.349, 23.603], [7.992, 5.852, 23.542], [1.413, 9.18, 19.976], [7.962, 7.596, 21.588], [0.394, 5.538, 16.124], [9.052, 5.606, 19.779], [5.231, 0.599, 21.788], [7.758, 9.991, 16.374], [4.816, 9.338, 17.551], [6.57, 7.527, 13.608], [7.27, 3.181, 14.559], [5.541, 8.231, 11.717], [9.826, 10.224, 10.166], [8.899, 4.451, 15.03], [1.026, 0.949, 18.702], [3.034, 5.371, 16.096], [0.817, 1.426, 14.209], [2.737, 0.454, 19.577], [9.781, 6.212, 13.84], [8.563, 2.783, 12.035], [2.12, 4.547, 14.029], [6.198, 4.662, 18.383], [0.976, 7.371, 11.659], [9.376, 6.539, 11.79], [10.491, 2.367, 17.81], [4.089, 0.708, 17.983], [2.277, 8.986, 12.836], [8.39, 0.701, 12.183], [0.269, 10.21, 12.726]]}, "structure_after_r2SCAN": {"cell_angstrom": [10.5, 10.5, 29.0], "elements": "O O O O O Si Si O Si Si Si O Si Si O O O Si O Si Si O O Si Si Si O O O O O Si O O O O O O O O Si O O O Si O O O O O O O O Si O O O Si Si O Si Si Si O Si O Si O O O O O Hf O O O Hf O Hf O O O O O O O Hf O O O Hf Hf O O O O Hf O O O O O O Hf Hf O Hf O Hf O O Hf O O Hf Hf O O Hf O Hf O Hf O Hf O Hf O O Hf O Hf O O Hf O O O O O O O Hf Hf O O Dy O Dy O O Dy Sc O Dy O O O Dy Sc O Dy O O", "tags": "10101100000011110010110100110001001100111010000101011100101101001011011021122222121211221221222121211111111222211122211221121112221212122121121111111111111111111111", "positions_angstrom": [[2.342, 5.78, 10.008], [6.463, 9.793, 5.381], [5.127, 5.819, 15.262], [7.145, 3.904, 5.762], [4.722, 5.413, 12.163], [9.255, 0.786, 9.109], [5.062, 9.721, 6.219], [4.737, 3.018, 6.305], [2.286, 0.317, 6.298], [1.471, 7.931, 7.567], [6.609, 5.971, 8.654], [3.157, 4.156, 8.035], [3.936, 0.817, 12.714], [2.196, 4.362, 9.308], [1.279, 8.038, 9.148], [9.585, 2.954, 13.34], [5.326, 6.929, 8.279], [5.747, 4.28, 6.496], [4.391, 9.786, 12.819], [3.699, 2.698, 7.495], [1.948, 7.295, 10.416], [3.219, 3.78, 17.746], [3.79, 0.089, 5.662], [1.272, 4.384, 15.308], [8.681, 3.822, 6.33], [6.807, 9.943, 8.648], [8.509, 8.429, 11.74], [6.203, 0.643, 15.293], [4.597, 8.189, 6.109], [6.177, 4.528, 8.047], [0.676, 4.201, 8.674], [6.056, 4.887, 11.472], [8.748, 3.639, 7.949], [8.982, 10.395, 5.442], [3.214, 8.121, 10.971], [6.602, 5.96, 10.292], [1.889, 9.407, 7.01], [8.011, 6.479, 7.933], [9.675, 2.195, 9.883], [7.626, 0.847, 8.97], [4.35, 2.544, 10.246], [4.516, 2.015, 8.714], [0.712, 2.907, 15.76], [9.978, 0.842, 7.658], [9.97, 1.032, 6.042], [5.452, 10.163, 7.758], [8.366, 7.775, 5.619], [5.681, 3.441, 10.742], [2.732, 6.909, 7.315], [7.361, 4.76, 12.405], [0.962, 0.732, 5.434], [4.563, 1.948, 13.698], [0.776, 0.141, 15.74], [5.721, 2.121, 14.822], [9.45, 2.54, 5.683], [2.49, 1.681, 7.172], [7.688, 6.35, 15.529], [7.912, 9.303, 5.96], [9.199, 9.877, 11.686], [6.421, 9.15, 9.959], [9.066, 6.73, 6.674], [6.294, 7.004, 14.973], [4.341, 6.862, 6.97], [4.889, 5.607, 6.065], [1.705, 9.329, 15.879], [9.337, 5.275, 5.992], [9.728, 3.71, 9.217], [5.928, 8.258, 16.025], [0.046, 7.358, 7.004], [2.881, 3.3, 10.368], [9.171, 4.562, 10.431], [7.828, 9.237, 7.594], [8.916, 9.125, 21.791], [3.093, 7.176, 13.597], [6.189, 9.905, 17.959], [10.029, 0.375, 21.511], [6.248, 7.375, 22.882], [5.096, 2.125, 23.321], [3.657, 2.123, 21.801], [2.288, 9.116, 23.263], [3.623, 9.112, 19.506], [-0.156, 5.625, 23.327], [0.364, 3.653, 18.441], [5.097, 5.628, 23.321], [8.629, 0.328, 17.4], [8.624, 9.032, 15.002], [6.248, 3.876, 22.887], [2.287, 5.62, 23.275], [1.706, 8.801, 17.442], [10.03, 3.873, 21.514], [8.913, 2.125, 21.794], [2.349, 7.485, 19.211], [2.251, 0.373, 21.316], [4.776, 3.873, 21.505], [2.288, 2.116, 23.28], [3.29, 9.413, 15.567], [8.915, 5.625, 21.79], [3.182, 2.194, 19.666], [-0.156, 2.122, 23.331], [8.549, 3.814, 17.29], [6.173, 2.031, 19.064], [8.728, 9.346, 19.623], [9.678, 7.518, 17.291], [7.448, 3.787, 19.069], [9.663, 7.383, 15.158], [2.344, 0.77, 12.974], [4.519, 2.257, 17.988], [4.778, 7.371, 21.496], [3.659, 5.621, 21.8], [2.254, 7.361, 21.315], [7.535, 2.129, 23.259], [4.339, 5.352, 17.118], [3.855, 7.204, 17.668], [3.38, 5.648, 19.693], [0.996, 7.37, 22.9], [0.995, 3.87, 22.907], [7.504, 3.875, 21.302], [4.315, 1.274, 11.201], [3.522, 5.438, 13.814], [7.504, 0.379, 21.302], [6.245, 0.376, 22.884], [1.048, 5.972, 18.818], [9.842, 5.48, 17.917], [7.535, 9.126, 23.252], [2.079, 4.106, 19.317], [8.677, 2.1, 19.535], [-0.292, 9.343, 18.278], [2.252, 3.863, 21.323], [-0.155, 9.123, 23.328], [3.661, 9.121, 21.793], [5.063, 2.848, 16.119], [0.997, 0.371, 22.902], [0.989, 8.23, 14.889], [10.032, 7.376, 21.506], [7.494, 0.418, 19.204], [5.096, 9.125, 23.314], [7.536, 5.629, 23.254], [0.941, 8.929, 19.732], [7.506, 7.373, 21.299], [0.004, 5.34, 15.858], [8.659, 5.388, 19.515], [4.774, 0.375, 21.499], [7.298, 9.843, 16.134], [4.359, 9.139, 17.278], [6.278, 7.437, 13.461], [6.957, 2.896, 14.202], [5.404, 8.286, 11.642], [9.718, 10.111, 10.091], [8.477, 4.373, 14.621], [0.558, 0.728, 18.443], [2.66, 5.141, 15.833], [0.504, 1.38, 13.892], [2.283, 0.239, 19.275], [9.503, 6.142, 13.643], [8.185, 2.671, 11.804], [1.745, 4.358, 13.748], [5.794, 4.539, 18.21], [0.824, 7.31, 11.577], [9.225, 6.47, 11.613], [10.085, 2.138, 17.46], [3.651, 0.53, 17.684], [2.068, 8.903, 12.822], [8.202, 0.594, 12.042], [0.025, 10.032, 12.647]]}, "notes_on_the_results": {"known_limit": "Where our DFT code holds a lanthanide's 4f shell in the core, it uses pslibrary's PAW files with an added f projector. That projector was set by agreement with VASP, so a repeat in VASP isn't wholly independent. "}, "run_times": ["melt and quench of 2 cells with the learned potential PET-MAD, 64 runs (164 atoms): 2,870 to 5,125 s each on 4 vCPUs (AMD EPYC).", "r²SCAN relaxation in our DFT code, 128 runs (164 atoms): 122 to 1,159 s each on 16 vCPUs (AMD EPYC, Intel Xeon).", "HSE06 single point in our DFT code, 4 runs (164 atoms): 461 to 818 s each on 16 vCPUs (AMD EPYC, Intel Xeon)."]}